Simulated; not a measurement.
{"formula": "C17H14O5S", "space_group": "P-1", "property": "effective masses", "method": {"name": "r²SCAN+rVV10 without spin–orbit coupling or phonons, as the bare bands' conductivity masses, averaged over each edge's carriers at 300 K", "program": "The DFT code and BoltzTraP2 26.3.1"}, "notes": ["A carrier's mass is the harmonic mean over directions.", "The distance to the next band is the least at one k-point, among the states within 0.1 eV of the edge.", "Values are capped at 50 mₑ. A heavier mass is only rough, and the interpolation's noise can make it far too light.", "Coordinates of k are in the reciprocal axes of the conventional cell.", "The remaining notes are on the crystal's structure and ground state.", "In a crystal of molecules, the gap in r²SCAN+rVV10 was typically 35 to 45% narrower than by G₀W₀ in our tests."], "structure": {"cell": {"a": 7.301, "b": 8.019, "c": 13.102, "alpha": 88.87, "beta": 86.56, "gamma": 75.82}, "sites": [["C", "2i", 0.0183, 0.22, 0.3414], ["C", "2i", 0.0116, 0.2803, 0.6291], ["C", "2i", 0.0445, 0.7173, 0.5529], ["C", "2i", 0.0644, 0.2073, 0.5321], ["C", "2i", 0.1166, 0.2223, 0.7135], ["C", "2i", 0.1347, 0.7916, 0.9753], ["C", "2i", 0.1986, 0.5851, 0.5341], ["C", "2i", 0.2231, 0.0674, 0.5225], ["C", "2i", 0.2545, 0.5147, 0.434], ["C", "2i", 0.2521, 0.469, 0.9914], ["C", "2i", 0.2489, 0.6212, 0.9366], ["C", "2i", 0.2744, 0.0868, 0.6992], ["C", "2i", 0.328, 0.0056, 0.6055], ["C", "2i", 0.3513, 0.3107, 0.9529], ["C", "2i", 0.353, 0.6114, 0.8429], ["C", "2i", 0.4477, 0.3053, 0.8575], ["C", "2i", 0.4508, 0.4545, 0.8022], ["H", "2i", 0.0263, 0.0829, 0.3345], ["H", "2i", 0.0012, 0.8294, 0.937], ["H", "2i", 0.0771, 0.7088, 0.7139], ["H", "2i", 0.0762, 0.2829, 0.7873], ["H", "2i", 0.1006, 0.7886, 0.0574], ["H", "2i", 0.1609, 0.2363, 0.3222], ["H", "2i", 0.1766, 0.4746, 0.0656], ["H", "2i", 0.21, 0.892, 0.9597], ["H", "2i", 0.2638, 0.0065, 0.4488], ["H", "2i", 0.2869, 0.5246, 0.5946], ["H", "2i", 0.3542, 0.1938, 0.9963], ["H", "2i", 0.3583, 0.7284, 0.8011], ["H", "2i", 0.4482, 0.8953, 0.5989], ["H", "2i", 0.4709, 0.551, 0.2708], ["O", "2i", 0.1418, 0.5862, 0.355], ["O", "2i", 0.3416, 0.0095, 0.1231], ["O", "2i", 0.3502, 0.8662, 0.2935], ["O", "2i", 0.3886, 0.3959, 0.4111], ["O", "2i", 0.3811, 0.0243, 0.783], ["S", "2i", 0.4412, 0.8934, 0.1969]], "relaxed_in": "r²SCAN+rVV10", "starting_structure": "a measured one from the Crystallography Open Database"}, "values": {"electron_mass_mₑ": 3.9, "electron_masses_by_direction_mₑ": {"at 2° from [1−10]": 1.8, "at 3° from [110]": 4.8, "normal to the ab plane": "over 50"}, "electron_density_of_states_mass_mₑ": 4.2, "effective_density_of_conduction_states_at_300_K_per_cm3": 2.1e+20, "conduction_bottom_at": "Γ", "distance_to_the_next_conduction_band_eV": 0.33, "hole_mass_mₑ": 8.5, "hole_masses_by_direction_mₑ": {"at 12° from [1−10]": 3.3, "at 17° from [110]": 19, "normal to the ab plane": "over 50"}, "hole_density_of_states_mass_mₑ": 8.5, "effective_density_of_valence_states_at_300_K_per_cm3": 6.2e+20, "valence_top_at": "zone-boundary point k = (0, 0.5, 0.5)", "distance_to_the_next_valence_band_eV": 0.06}, "ground_state": {"method": "r²SCAN+rVV10", "program": "dft", "energy_above_hull_meV_per_atom": 222, "magnetic_order": "none"}, "notes_on_the_results": {"notes": ["Electrons, whose edge lies at Γ: 1.80 mₑ at 2° from [1−10], 4.79 at 3° from [110] and 130 normal to the ab plane, with a harmonic mean of 3.89. Their density-of-states mass, with all bands and valleys, is 4.16 mₑ. At the edge's own wavevector, the next band lies 0.61 eV higher. Among the states within 0.1 eV of the edge, that vertical distance falls to about 0.33 eV.", "Holes, whose edge lies at the zone-boundary point k = (0, 0.5, 0.5): 3.32 mₑ at 12° from [1−10], 18.7 at 17° from [110] and 3600 normal to the ab plane, with a harmonic mean of 8.46. Their density-of-states mass, with all bands and valleys, is 8.49 mₑ. At the edge's own wavevector, the next band lies 0.30 eV lower. Among the states within 0.1 eV of the edge, that vertical distance falls to about 0.06 eV."], "on_the_method": {"known_error": "We have no test on crystals of molecules or on bands as narrow as its electrons' and holes', whose masses depend strongly on the functional, and whose real carriers often hop as small polarons."}}, "run_times": {"this_property": ["r²SCAN+rVV10 single point with band energies, 5 runs (74 atoms, 18 k-points): from 15 s (bands at 28 k-points) to 4.3 min (bands at 320 k-points) on 16 vCPUs, summing to 8.4 min.", "BoltzTraP2, band interpolation and Boltzmann transport (74 atoms, 5 bands, 330 irreducible k-points): 3 s on 4 vCPUs (Intel Xeon).", "Together these used 2.3 vCPU-hours."]}}